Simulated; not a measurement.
{"formula": "Ba2In2O5", "space_group": "Ima2", "property": "refractive index and optical absorption", "method": {"name": "r²SCAN by independent particles, moved to HSE06's gap, without excitons, local fields, phonons or spin–orbit coupling", "program": "dft", "known_error": "In our tests on 54 crystals with direct gaps over 1.2 eV, it missed the refractive index measured below the gap by 3% on average, while Abbe numbers were about a quarter too high, and absorption near the edge was often only half the measured."}, "notes": ["The onsets share the error of HSE06's gap. In our tests on 31 oxides and halides of Zn, Cd, Ga, In, Ge, Sn or Sb, HSE06's gap was nearly always narrower than the measured one, by 0.55 eV on average.", "The remaining notes are on the crystal's structure and ground state.", "The gap of an oxide of Zn, Cd, In or tetravalent Sn in r²SCAN is often half the real one."], "caution": "The crystal's structure or ground state is in some doubt; see the notes after the results.", "structure": {"cell": {"a": 16.709, "b": 6.135, "c": 5.983}, "sites": [["Ba", "8c", 0.1089, 0.0152, 0], ["In", "4a", 0, 0, 0.4952], ["In", "4b", 0.25, 0.5632, 0.0263], ["O", "4b", 0.25, 0.6332, 0.3686], ["O", "8c", 0.008, 0.7459, 0.2488], ["O", "8c", 0.1371, 0.0537, 0.4741]], "relaxed_in": "r²SCAN", "starting_structure": "a calculated one from the Materials Project"}, "values": {"refractive_index_at_long_wavelengths": 1.98, "electronic_permittivity": 3.93, "refractive_index_at_589_nm": 2.05, "refractive_index_at_589_nm_by_polarisation": {"along a": 2.11, "along b": 2.03, "along c": 2.02}, "birefringence_at_long_wavelengths": 0.08, "birefringence_at_589_nm": 0.095, "abbe_number": null, "onset_of_direct_absorption_at_1_per_μm_eV": 2.99, "onset_above_band_gap_eV": 0.8, "onset_of_direct_absorption_at_10_per_μm_eV": 3.85, "direct_absorption_at_589_nm_per_μm": 0, "efficiency_of_an_ideal_solar_cell_0.5_μm_thick_by_direct_absorption_percent": 3.3}, "measured": ["The measured optical gap is 2.94 eV, at an unstated temperature, by diffuse reflectance spectroscopy, on a polycrystal, taken here to be of the form with space group Ima2 (Vlasov et al., Physical Chemistry Chemical Physics, 2019).", "A measured optical gap includes the effect of vibrations, which usually narrow it, by as much as 1 eV in the widest gaps. The exciton's binding lowers it too, and only some calculations include that. It can lie above a calculated one where the gap is indirect or forbidden, or where it is read from a Tauc plot, which depends on the kind of transition that is assumed."], "ground_state": {"method": "r²SCAN", "program": "dft", "energy_above_hull_meV_per_atom": 1, "magnetic_order": "none"}, "notes_on_the_results": {"notes": ["Every transition is moved up by 0.79 eV, which makes the least direct gap 2.19 eV, as in HSE06. That is also its band gap.", "The transition across r²SCAN's least direct gap, at Γ, is forbidden or nearly so: its Kane energy 2|p|²/m is under 0.01 eV. The first transition at that point whose mean Kane energy is 1 eV or more lies 0.78 eV higher.", "Direct absorption that is under 1 per μm, but can still matter in a thick piece, begins at the least direct gap of 2.19 eV.", "Some polarisation reaches 1 per μm at 2.96 eV, and at 3.12 eV all of them do, a spread of 0.16 eV. By axis, it is first reached at 3.12 eV along a, 2.99 eV along b and 2.96 eV along c.", "Up to 9 eV, the mean ε₂, smoothed, has a peak of 4.5 at 7.8 eV.", "The mean index rises by 0.0678 from 656 to 486 nm, for an Abbe number of 15.6, which doesn't count, since the crystal absorbs at or near those wavelengths.", "Sunlight (AM1.5G) offers 10.8 mA/cm² above the band gap of 2.19 eV, of which a film 500 nm thick on a mirror, with no reflection at its front, absorbs 1.9. With only the radiative loss of a perfect absorber with that gap, a film's efficiency would be 3.3%.", "The remaining notes are on the crystal's structure and ground state.", "Learned potentials relaxed some other structures of this formula and put them higher, and DFT didn't calculate them, so one may still be lower."]}, "run_times": {"this_property": ["HSE06 single point (18 atoms, 64 k-points): 3.2 min on 16 vCPUs (AMD EPYC).", "r²SCAN single point with independent-particle optics, 2 runs (18 atoms, 64 k-points): 32 s (1 k-point for the optics, 45 empty bands) and 7.2 min (82 empty bands) on 4 vCPUs (AMD EPYC).", "Together these used 82 vCPU-minutes."]}}